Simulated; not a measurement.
{"formula": "LaAlO3", "space_group": "C2/c", "property": "orbital make-up of the electronic states", "method": {"name": "r²SCAN, with Löwdin's projections of the states", "program": "our DFT code", "known_error": "In our tests on 61 crystals, our DFT code and VASP agreed within 0.05 eV on a centre and 1 point on a share nine times in ten, but another choice of orbitals often changes a share by 10 to 60% of itself, and typically moves a centre by 0.1 eV, or by 0.3 for an early metal's d and 0.7 for a metal's p."}, "notes": ["Our DFT code projects the states on free atoms' orbitals, made orthogonal by Löwdin's method, and our own script averages over energy, so counts and shares are approximate.", "A shell's centre is the mean energy of the middle 80% of its filled states, over all its element's atoms, and its marks are the means around their 10% and 90% points. Its count includes its share of the bonds, so a formally empty shell has one too.", "What a shell has below the lowest energy that is counted, as in the 2s bands of N, O and F, is left out, so its count can be short.", "Energies are from the valence-band top, and states are counted down to −12 eV. A shell may have gaps between its marks, so its centre is a mean and needn't be a level. Weight in a distant band can pull a mark far out, and the centre too.", "The shares of the highest filled and the lowest empty state are means over any states that are degenerate with them. Those within 0.3 eV can differ, since a flatter band nearby can outweigh that state.", "The rest of the states lies in shells that aren't named, such as most elements' outer s, or in no orbital, as between the atoms. At the lowest empty state it is so large that the named shells are a poor description. Most metals' empty p shells aren't projected on, so their neighbours' counts and shares take in part of that weight.", "The d shell of La is wide enough to take in part of the neighbours' states, so its weight in the filled states can be too high.", "The f shell of La is empty in the free atom, so its count is mixed in from other states, and its weight in the filled states depends much on the projection.", "r²SCAN puts the empty f levels of La too low, so their share of the lowest empty states can be too high.", "The remaining notes are on the crystal's structure and ground state.", "The gap in r²SCAN is typically 20 to 30% too narrow, by our tests."], "structure": {"cell": {"a": 10.322, "b": 9.923, "c": 5.814, "beta": 104.21}, "sites": [["La", "4e", 0, 0.0984, 0.25], ["La", "4e", 0, 0.6756, 0.25], ["Al", "8f", 0.2078, 0.4101, 0.2604], ["O", "8f", 0.1184, 0.1124, 0.6588], ["O", "8f", 0.1232, 0.266, 0.1358], ["O", "8f", 0.1551, 0.4726, 0.5145]], "relaxed_in": "r²SCAN", "starting_structure": "a calculated one from the Alexandria database"}, "values": {"filled_shells": {"La 5d": {"electrons_per_atom": 1.1, "centre_eV": -2.05, "lower_mark_eV": -3.5, "upper_mark_eV": -0.7}, "La 4f": {"electrons_per_atom": 0.2, "centre_eV": -1.05, "lower_mark_eV": -2.8, "upper_mark_eV": -0.2}, "Al 3p": {"electrons_per_atom": 0.7, "centre_eV": -2.7, "lower_mark_eV": -3.8, "upper_mark_eV": -1.3}, "O 2p": {"electrons_per_atom": 5.0, "centre_eV": -1.64, "lower_mark_eV": -3.6, "upper_mark_eV": -0.3}}, "shares_within_0.3_eV_of_the_valence_band_top_percent": {"O 2p": 90, "La 4f": 3, "La 5d": 2, "Al 3p": 1, "the rest": 5}, "shares_within_0.3_eV_of_the_conduction_band_bottom_percent": {"La 4f": 56, "La 5d": 35, "O 2p": 4, "Al 3p": 1, "the rest": 4}, "shares_of_the_highest_filled_state_percent": {"O 2p": 93, "La 4f": 1, "La 5d": 1, "the rest": 4}, "shares_of_the_lowest_empty_state_percent": {"La 4f": 7, "La 5d": 6, "O 2p": 3, "Al 3p": 2, "the rest": 82}}, "ground_state": {"method": "r²SCAN", "program": "our DFT code", "energy_above_hull_meV_per_atom": 139, "magnetic_order": "none"}, "notes_on_the_results": {"notes": ["The remaining notes are on the crystal's structure and ground state.", "The crystal lies 139 meV per atom above another structure of this formula, a measured one (COD 1521190) in space group R-3c."]}, "run_times": {"this_property": ["Our DFT code, r²SCAN single point with density of states (20 atoms, 80 k-points, 640-point k-mesh for the density of states): 35 s on 16 vCPUs (AMD EPYC)."]}}